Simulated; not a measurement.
{"formula": "Rb2FeSnBr6", "space_group": "Immm", "property": "effective masses", "method": {"name": "r²SCAN+U+rVV10 without spin–orbit coupling or phonons, as the bare bands' conductivity masses, averaged over each edge's carriers at 300 K", "program": "The DFT code and BoltzTraP2 26.3.1", "known_error": "We have no test on magnets, whose masses depend strongly on the functional and the U."}, "notes": ["A carrier's mass is the harmonic mean over directions.", "The distance to the next band is the least at one k-point, among the states within 0.1 eV of the edge.", "The masses are averaged over magnetic domains.", "Spin–orbit coupling on its heavy atoms can change the masses markedly.", "The moments are held in their order, which a real crystal may have lost at 300 K. Another order, even of nearly the same energy, can halve or double a heavy mass.", "These masses can depend strongly on the U, and with the same U two codes differed by a quarter in one of our tests. Real carriers in such a crystal may hop as small polarons, which are left out.", "The remaining notes are on the crystal's structure and ground state.", "In our tests on five chlorides and bromides, the gap in r²SCAN with a U was up to 1.5 eV too narrow.", "r²SCAN+U+rVV10 can choose the wrong magnetic order, or give one to a crystal that really has none.", "With a U, an order of the d orbitals can distort a crystal far more than it really does."], "values": {"electron_mass_mₑ": 1.2, "electron_masses_by_direction_mₑ": {"along a": 1.0, "along c": 1.3, "along b": 1.4}, "electron_density_of_states_mass_mₑ": 1.6, "effective_density_of_conduction_states_at_300_K_per_cm3": 5.2e+19, "distance_to_the_next_conduction_band_of_its_spin_eV": 0.12, "hole_mass_mₑ": 0.95, "hole_masses_by_direction_mₑ": {"along b": 0.93, "along a": 0.94, "along c": 0.99}, "hole_density_of_states_mass_mₑ": 1.9, "effective_density_of_valence_states_at_300_K_per_cm3": 6.4e+19, "distance_to_the_next_valence_band_of_its_spin_eV": 0.32}, "structure": {"cell": {"a": 7.734, "b": 7.787, "c": 11.026}, "sites": [["Rb", "4i", 0, 0, 0.2491], ["Fe", "2b", 0, 0.5, 0.5], ["Sn", "2d", 0.5, 0, 0.5], ["Br", "4j", 0.5, 0, 0.2387], ["Br", "8n", 0.2627, 0.2374, 0]], "relaxed_in": "r²SCAN+U+rVV10 (U = 2.5 eV on Fe)", "starting_structure": "a calculated one from the Alexandria database"}, "ground_state": {"method": "r²SCAN+U+rVV10", "program": "dft", "energy_above_hull_meV_per_atom": 52, "magnetic_order": "antiferromagnetic"}, "notes_on_the_results": {"notes": ["The magnetic cell is twice as large as the crystal's primitive cell. That folds the bands, so the next band can be the same one, brought from another wavevector.", "The remaining notes are on the crystal's structure and ground state.", "The crystal's structure is within 0.1 Å of space group Fm-3m.", "The crystal's relaxation began in space group Fm-3m with 10 atoms in the primitive cell, and didn't keep that symmetry."]}, "run_times": {"this_property": ["r²SCAN+U+rVV10 single point with band energies, 7 runs (20 atoms, 64 k-points, spin-polarised): from 23 s (bands at 22 k-points) to 2.6 min (bands at 320 k-points) on 16 vCPUs (Intel Xeon), summing to 10 min.", "BoltzTraP2, band interpolation and Boltzmann transport (20 atoms, 10 bands, 468 irreducible k-points): 21 s on 4 vCPUs (AMD EPYC).", "Together these used 2.8 vCPU-hours."]}}